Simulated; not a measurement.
{"formula": "Ca2TiO4", "space_group": "Pnma", "property": "surface energy and band edges", "of": {"face": "(0 1 0)", "termination": "half a plane of Ca, with O at 0.27 Å beneath it as cut"}, "method": {"name": "r²SCAN on a slab, with HSE06 for the band edges that are marked so", "program": "dft", "known_error": "In our tests on ten faces, ionisation energies were on average 0.4 eV off in HSE06 and 0.8 in r²SCAN, and up to 1.1 and 1.7 too low (MgO), and seven faces' affinities 0.3 and 0.4 eV off on average, and up to 0.9 and 1.2; the surface energy is untested."}, "notes": ["The band edges are the crystal's own, and leave out the face's states in the gap.", "The cut leaves half of one plane on each side, and a face that ends in a whole plane can have very different values.", "The cut breaks 16.3 Ca–O (2.33 to 2.41 Å) bonds per nm², for the two new faces together.", "The slab is bare and stoichiometric. A learned potential (PET-OMat) chose its cut and starting positions, from which r²SCAN relaxed it, with its middle held. A reconstruction may have been missed.", "The remaining notes are on the crystal's structure and ground state.", "In a wide-gap oxide of Ti, V, Nb, Ta, Mo or W, the gap in r²SCAN is typically 0 to 15% below the measured edge of absorption, by our tests."], "caution": "Some of these results are doubtful; see the notes after them.", "values": {"surface_energy_J_per_m2": 1.06, "ionisation_energy_eV": 5.8, "electron_affinity_eV": 1.04, "ionisation_energy_hse06_eV": 6.5, "electron_affinity_hse06_eV": 0.67, "gap_at_face_eV": 3.77, "filled_surface_states_above_valence_top_eV": 0.48, "empty_surface_states_below_conduction_bottom_eV": 0.5, "tensile_surface_stress_averaged_over_directions_N_per_m": 0.8, "outer_atoms_move_out_from_slab_middle_A": {"Ca": -0.3}}, "structure": {"cell": {"a": 11.356, "b": 6.754, "c": 5.39}, "sites": [["Ca", "4a", 0, 0, 0], ["Ca", "4c", 0.2223, 0.25, 0.4929], ["Ti", "4c", 0.4038, 0.25, 0.9351], ["O", "4c", 0.0479, 0.25, 0.7152], ["O", "4c", 0.4071, 0.25, 0.2755], ["O", "8d", 0.1633, 0.5397, 0.2802]], "relaxed_in": "r²SCAN", "starting_structure": "a guess, made by putting other elements into another crystal's structure, and relaxing or resizing it with learned potentials", "slab": {"atoms": 84, "thickness_A": 20.3, "surface_cell": {"a": 5.39, "b": 11.36, "gamma": 90.0}}}, "ground_state": {"method": "r²SCAN", "program": "dft", "energy_above_hull_meV_per_atom": 0, "magnetic_order": "none"}, "notes_on_the_results": {"notes": ["Relaxing moves O atoms by up to 1.1 Å, so the values are of a face that has rearranged, and may no longer end as it was cut."]}, "run_times": {"this_property": ["The learned potential PET-OMat, first guess at the structure, which DFT may not use (28 atoms): 13 s on 4 vCPUs (AMD EPYC).", "The learned potential PET-OMat, screening and relaxations of candidate slabs, 3 runs (at most 128 atoms): from 2.7 min (1 face) to 12 min (13 faces) on 16 vCPUs (AMD EPYC), summing to 19 min.", "r²SCAN relaxation in a fixed cell, 6 runs (cell with vacuum): from 13 s (28 atoms, 9 k-points, 4 steps) to 52 s (84 atoms, 6 k-points, 7 steps) on 16 vCPUs (AMD EPYC), summing to 3.4 min.", "r²SCAN single point, 6 runs: from 18 s (28 atoms, 36 k-points) to 46 s (56 atoms, 3 k-points, cell with vacuum) on 4 vCPUs (AMD EPYC), summing to 2.8 min.", "r²SCAN single point, 6 runs (cell with vacuum): from 16 s (56 atoms, 6 k-points) to 48 s (84 atoms, 8 k-points) on 16 vCPUs (AMD EPYC), summing to 2.9 min.", "r²SCAN single point with band energies, 3 runs (cell with vacuum): from 49 s (56 atoms, 12 k-points, bands at 22 k-points) to 2.0 min (84 atoms, 8 k-points, bands at 18 k-points) on 16 vCPUs (AMD EPYC), summing to 4.5 min.", "r²SCAN single point with band energies, 2 runs (28 atoms, bands at 1 k-point): 14 s (16 k-points) and 15 s (18 k-points) on 4 vCPUs (AMD EPYC).", "HSE06 single point, 4 runs: from 16 s (28 atoms, 18 k-points) to 1.9 min (56 atoms, 6 k-points, cell with vacuum) on 16 vCPUs (AMD EPYC), summing to 3.9 min.", "Together these used 9.1 vCPU-hours.", "These runs were for 3 cuts of its faces together."]}}